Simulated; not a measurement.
{"formula": "Ba5YS6", "space_group": "C2/m", "property": "Bader charges", "method": {"name": "r²SCAN+rVV10, with Bader's analysis of the density", "program": "our DFT code", "known_error": "In our tests on over 100 crystals, our DFT code's and VASP's mean charges of an element differed by 0.01 e in the median, and by about 0.3 e at most, in perchlorates, where our DFT code's match a calculation with all the electrons."}, "notes": ["A Bader charge is not an oxidation state: in a salt it's usually smaller, and in an alloy it also counts how the atoms share the space.", "Our own script averages the atoms' charges, and gives any maximum of the density on a bond between two like atoms of a non-metal or metalloid to those atoms.", "Electrons between the atoms, as in an electride, count as an atom's unless the density has a maximum there."], "structure": {"cell": {"a": 7.634, "b": 13.182, "c": 7.597, "beta": 109.59}, "sites": [["Ba", "2a", 0, 0, 0], ["Ba", "4g", 0, 0.329, 0], ["Ba", "4h", 0, 0.1658, 0.5], ["Y", "2d", 0, 0.5, 0.5], ["S", "4i", 0.2753, 0, 0.7343], ["S", "8j", 0.2291, 0.3478, 0.7309]], "relaxed_in": "r²SCAN+rVV10", "starting_structure": "a calculated one from the Alexandria database"}, "values": {"mean_charges_e": {"Ba": 1.38, "Y": 2.0, "S": -1.49}, "mean_basin_volumes_Å3": {"Ba": 27.6, "Y": 15.8, "S": 34.4}}, "ground_state": {"method": "r²SCAN+rVV10", "program": "our DFT code", "energy_above_hull_meV_per_atom": 27, "magnetic_order": "none"}, "notes_on_the_results": {"notes": ["The remaining notes are on the crystal's structure and ground state.", "The ground state's Fermi level lies about 0.6 eV above a gap of about 2.3 eV, with 1 electron between them for every 12 atoms."]}, "run_times": {"this_property": ["Our DFT code, r²SCAN+rVV10 single point with Bader charges (12 atoms, 294 k-points): 16 s on 16 vCPUs (AMD EPYC)."]}}